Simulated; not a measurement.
{"material": "amorphous Ge₃₇Si₃₁Te₃₂", "family": "selector and phase-change alloys", "design": {"base": "Si", "second": "Ge", "second_percent": 37, "third": "Te", "third_percent": 32, "fourth": null, "fourth_percent": 0}, "nominal_atomic_percent": {"Ge": 37.0, "Si": 31.0, "Te": 32.0}, "method": "A learned potential (a NEP) cooled 6 melts of about 100 atoms (starting temperature 1200 K) at 0.7 K/ps, under 0.3 GPa, and another, PET-MAD, annealed them. r²SCAN+rVV10 then relaxed each glass's atoms and volume at 0 K. The melts were cooled under a load, which was chosen to bring six trial glasses near their measured densities. So fast a quench leaves more disorder than a real glass has, and the composition may really crystallise or unmix. The cells were relaxed in r²SCAN+rVV10 at one k-point, without spin, first by VASP and then more tightly by our DFT code, which moved a cell's atoms by up to 0.64 Å. The density, the neighbours, the spectrum and HSE06's levels are our DFT code's, of the cells as it left them. The moduli, the formation energy and any dielectric constant are VASP's, of the cells as VASP had left them. A cell counts as relaxed if no force is over 0.15 eV/Å. A learned potential proposes how the ions follow a strain or a field, and directions in which it slides are pinned. That can leave one cell's modulus a fifth too high. The moduli are Voigt's averages, an upper bound. Neighbours are counted within 0.4 Å of the sum of their covalent radii but not across four-membered rings, and their means are over the atoms. The mean bond length averages each kind of bond's median. The formation energy is from the elements' crystals and molecules, whose runs had their own cutoff and k-meshes, with no correction. The electrons' responses are plain r²SCAN's. The spectrum is our DFT code's, of independent electrons on a 2×2×2 mesh, with the empty bands raised by HSE06's shift. Tauc's line is fitted where α is 100,000 to 400,000 per cm. The index is at 1550 nm, from that spectrum alone. The index leaves out the defects' absorption, below the Tauc gap or under 0.25 eV in r²SCAN. A nearly gapless cell's index can be a fifth from the others'. The gap between a cell's HSE06 levels is left out where its gap at Γ in r²SCAN+rVV10 is under 0.25 eV, as such a cell may have a lower state with spin. In plain r²SCAN the mean gap of the cells whose HSE06 gaps are given is 0.51 eV at Γ, but 0.27 eV on the spectrum's mesh, so a gap at Γ can overstate a cell's band gap.", "check_against_measurements": {"summary": "Against measurements on chalcogenide films and glasses, this method's mean error, and its root-mean-square error in a change, were: density 3% low and 4% (32 cases, and 1 with no value); Young's modulus 14% low and 20% (32 cases); index 7% high and 11% (18 cases); dielectric constant κ 4% high and 24% (8 cases, and 2 with no value); Tauc gap 22% low and 29% (27 cases). Over amorphous materials of all sorts, they were 1% high and 2% for 50 bond lengths, and 1% high and 13% for 53 coordination numbers. Between like materials the Tauc gap did no better than predicting no change. There were too few cases to judge dielectric constant κ. No formation energy or thermal conductivity was compared. The check didn't have our DFT code's relaxation, spectra and levels, so the errors with those are untested.", "properties": {"density": {"bar": "met", "least_change_taken_as_resolved": "10%"}, "Young's modulus": {"bar": "missed, with an error in a change of 20%, against a bar of 13% and 44% for predicting no change", "least_change_taken_as_resolved": "22%"}, "refractive index": {"bar": "missed, with an error in a change of 11%, against a bar of 3.5% and 22% for predicting no change", "least_change_taken_as_resolved": "13%"}, "mean bond length": {"bar": "missed, with an error in a change of 2.7% among films, against a bar of 2% and 22% for predicting no change", "least_change_taken_as_resolved": "4%"}, "mean coordination number": {"bar": "missed, with an error in a change of 13% (15% among films), against a bar of 10% and 69% for predicting no change", "least_change_taken_as_resolved": "17%"}}, "failed": {"Tauc gap, between like materials": "an error in a change of 29%, against a bar of 9% and 24% for predicting no change"}}, "density_g_per_cm3": {"mean": 4.697, "standard_error": 0.016, "cells": 6}, "youngs_modulus_gpa": null, "refractive_index": null, "tauc_gap_ev": {"mean": 0.559, "standard_error": 0.071, "cells": 6}, "mean_coordination": {"mean": 3.373, "standard_error": 0.01, "cells": 6}, "mean_bond_length_angstrom": {"mean": 2.514, "standard_error": 0.005, "cells": 6}, "formation_energy_ev_per_atom": {"mean": 0.109, "standard_error": 0.004, "cells": 6}, "reuss_lower_bound_on_youngs_modulus_gpa": null, "neighbours": {"Ge": {"Ge": {"number": 1.423, "median_distance_angstrom": 2.504}, "Si": {"number": 1.131, "median_distance_angstrom": 2.411}, "Te": {"number": 1.234, "median_distance_angstrom": 2.685}}, "Si": {"Ge": {"number": 1.349, "median_distance_angstrom": 2.411}, "Si": {"number": 1.796, "median_distance_angstrom": 2.362}, "Te": {"number": 0.855, "median_distance_angstrom": 2.542}}, "Te": {"Ge": {"number": 1.427, "median_distance_angstrom": 2.685}, "Si": {"number": 0.828, "median_distance_angstrom": 2.542}, "Te": {"number": 0.031, "median_distance_angstrom": 2.916}}}, "spectrum": {"note": "Near and below the gap it includes the defect states that so fast a quench leaves. There one cell's transition can dominate, and so coarse a mesh can exaggerate it. Points that those lowest transitions dominate are left out.", "photon_energy_ev": [0.1, 1.1, 1.6, 2.1, 2.6, 3.1, 3.6], "epsilon_2": [0.0, 6.377, 8.604, 10.987, 13.709, 15.778, 17.197]}, "each_cells_hse06_gap_between_levels_at_gamma_ev": [0.652, 0.647, 0.814, 0.861, null, 0.701], "hse06_shift_of_the_spectrum_ev": 0.284, "each_cells_refractive_index": [null, null, 4.321, 4.571, 4.185, 4.126], "notes_on_the_results": {"why_null": "Values of refractive_index and each_cells_refractive_index that aren't known to be sound are left out. Values of youngs_modulus_gpa and reuss_lower_bound_on_youngs_modulus_gpa that aren't known to be sound are left out.", "remarks": ["Cell 1 gave no response to a field. As VASP had left it, its gap in r²SCAN is under 0.25 eV on the spectrum's finer mesh, which is too narrow for a finite field, and its response is left out.", "Cell 2 gave no response to a field. As VASP had left it, its gap in r²SCAN is under 0.25 eV on the spectrum's finer mesh, which is too narrow for a finite field, and its response is left out.", "Cell 4 gave no response to a field. As VASP had left it, its ε∞ was very uneven or far too large, as a level in the gap can make it, and is left out.", "HSE06's highest filled and lowest empty levels at Γ may be a defect's.", "HSE06's shift is how much further apart it puts the six levels on each side of the gap, on average, than r²SCAN does.", "Tauc's line is fitted to the cells' mean r²SCAN spectrum of independent electrons, raised by HSE06's shift, where α is 100,000 to 400,000 cm⁻¹.", "The cells that have a spectrum have a mean density of 4.697 g/cm³."]}, "run_times": ["melt and quench on a learned NEP in LAMMPS, and an anneal on PET-MAD-S 1.6, 6 runs (100 atoms): 1,221 to 1,277 s each on 4 vCPUs (AMD EPYC).", "r²SCAN+rVV10 relaxation in our DFT code, 6 runs (100 atoms): 41 to 99 s each on 8 vCPUs (AMD EPYC).", "r²SCAN optical spectrum and HSE06 levels in our DFT code, 6 runs (100 atoms): 94 to 146 s each on 16 vCPUs (AMD EPYC, Intel Xeon)."]}